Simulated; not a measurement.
{"molecule": "Hf(SiCl3)Cl3", "what": "How trichloro(trichlorosilyl)hafnium ionises, takes up an electron and breaks into ions, in the gas", "formula": "Cl6HfSi", "ligands": {"SiCl3": "trichlorosilyl"}, "about": "Each species is calculated as one molecule in vacuum, in its lowest form found. Molecules are chosen to fill series, and some have never been made.", "series": ["The ions of M(SiCl3)Cl3, in the gas", "The ions of HfCl3X, in the gas", "Ions by the loss of SiCl3 from M(SiCl3)Cl3, in the gas", "Ions by the loss of X from HfCl3X, in the gas", "Ions by the loss of Cl from M(SiCl3)Cl3, in the gas", "Ions by the loss of Cl from HfCl3X, in the gas"], "method": {"program": "PySCF 2.15.1, with density fitting. Our own code converges most of its orbitals, by direct minimisation, moves the atoms, and does some of its sums in a faster order.", "structures": "Relaxed in ωB97X-D3(BJ) and def2-TZVP (def2-SVP on C and H past 12 atoms), with core potentials beyond Kr, and with diffuse s and p functions for an anion. Differences of its forces gave the harmonic vibrations. Hirshfeld's charges and spins rest on spherical, spin-restricted Hartree–Fock atoms in their ground configurations, with fractional fillings.", "search": "A neutral's shapes, conformers and spins were searched with the learned potential OrbMol-v2, and then with DFT. Each ion was relaxed in its likely spins, first in def2-SVP, from the neutral's structure, from forms that the potential proposed and, with up to 8 atoms, from stretched and bent ones. It's the lowest form that any start reached, even if its bonds changed. Other isomers weren't searched for, and may lie lower. For Hf(SiCl3)Cl3⁺, a low form with other bonds that the search had passed over was then tried in ωB97M-V. Whatever its spin, such a further form is given only if, with the shared terms, it's over 0.05 eV below the first in ωB97M-V, and below it in another functional too.", "energies": "Differences of single points on those structures, with all electrons and scalar relativity (X2C), in x2c-TZVPPall with diffuse s, p and d functions (on H, x2c-TZVPall with a diffuse s). Each electronic state is the lowest found in ωB97X-D3(BJ), and the other methods start from it. Open shells are unrestricted, and so is a singlet where that was found to lower it. The main method is ωB97M-V, whose VV10 term is added after convergence, and B2GP-PLYP is a double hybrid. Each species has the spin that is lowest in ωB97M-V, unless all three other functionals put another lower. PBE0, and r²SCAN more so, tend to spread a hole or an extra electron too widely, which makes such ions too stable. An anion counts only if it holds its electron, in ωB97M-V and at its own structure, since the energy of one that doesn't depends on the basis.", "shared_terms": "Every method's value includes the same spin–orbit shift, from two-component X2C with Boettger's screening, in a split-valence basis, with 30% exact and 70% non-collinear Slater exchange, whose spin part is scaled where a transition metal's spin would otherwise change. In tests that scaling itself lowered a state by up to 0.14 eV (2% of an ionisation energy), and which states had it isn't recorded. The shift can also miss much of a degenerate level's lowering, which matters most in small radicals of heavy metals. Adiabatic values and thresholds are for 0 K, with the same unscaled zero-point energies. Vertical ones have none. An affinity is positive where the anion lies below the neutral.", "neutrals_whose_search_was_refined_in_PBE0-D3(BJ)_in_dft": ["Hf(SiCl3)Cl3", "HfCl3", "SiCl3"]}, "checks_against_measurements": ["On 24 measured vertical ionisation energies of transition metals' compounds (d⁰ and d¹⁰ halides and oxides, metallocenes and two carbonyls), ωB97M-V is off by a mean of 0.22 eV (2.3%), which passes the limit of 5% that was set beforehand, as do its trends. It had no case like this one, so this counts as unchecked.", "On 23 measured adiabatic ionisation energies of transition metals' compounds (small oxides, carbonyls, Cp compounds and three monofluorides), ωB97M-V is off by a mean of 0.22 eV (2.9%), which passes the limit of 5% that was set beforehand, as do its trends. It had no case like this one, so this counts as unchecked.", "On 36 measured adiabatic electron affinities of transition metals' compounds (mostly oxides and carbonyls, with only two halides), ωB97M-V is off by a mean of 0.20 eV (9.8%), which passes the limit of 12% that was set beforehand, as do its trends. It had no case like this one, so this counts as unchecked.", "On 14 measured vertical detachment energies (two thirds of them of metal halides' closed-shell anions), ωB97M-V is off by a mean of 0.13 eV (2.7%), but that is too few to judge. It gave no value for 1 more. Its mean signed error is -2.0%, and its largest is 0.22 eV. Its differences between related molecules are 17% off, and 5 of the 5 that are clearly not zero have the right sign. The other methods' mean errors are PBE0-D3(BJ) 11.1% on 14, r²SCAN-D4 15.0% on 14, B2GP-PLYP-D3(BJ) 5.4% on 14, CCSD(T) 1.2% on 14.", "On 16 measured thresholds of dissociative ionisation (of halomethanes, three hydrides and three carbonyls), ωB97M-V is off by a mean of 0.25 eV (2.1%), which passes the limit of 3% that was set beforehand, as do its trends. It had no case like this one, so this counts as unchecked.", "Vertical affinities and the other thresholds have no check of their own."], "check_of_the_search": "120 of these molecules, of up to 25 atoms, were drawn at random and calculated again from other starts, with twice the search. Of 63 main-group ones, 59 kept their ionisation energies and adiabatic affinity within 0.05 eV (about 0.5% of an ionisation energy), and in 1 a value changed by over 0.2 eV or only one search found the ion. Of 57 with a transition metal, 54 kept their ionisation energies and adiabatic affinity within 0.05 eV (about 0.5% of an ionisation energy), and in none a value changed by over 0.2 eV or only one search found the ion.", "check_in_a_second_code": "Psi4 1.11 repeated ωB97M-V's single points for 56 small molecules drawn at random, from its own first guess and with no search for the electronic state. Of 99 adiabatic ionisation energies and affinities, 88 agree within 0.02 eV (about 0.2% of an ionisation energy, or 1% of an affinity), and 9 differ by over 0.1 eV. In 8 of those Psi4's total energies are the higher, as they would be if it stopped in a higher state. The median difference is 0.3 meV. ", "ionisation": {"vertical_ionisation_energy": {"eV": {"ωB97M-V": 9.92, "PBE0-D3(BJ)": 9.71, "r²SCAN-D4": 9.53, "B2GP-PLYP-D3(BJ)": 9.82}, "agreement": "They agree on its sign, and span 0.39 eV (4% of ωB97M-V's).", "of_which_eV": {"spin–orbit": 0.0}}, "adiabatic_ionisation_energy": {"the_ion_is": "rearranged", "eV": {"ωB97M-V": 8.63, "PBE0-D3(BJ)": 8.56, "r²SCAN-D4": 8.44, "B2GP-PLYP-D3(BJ)": 8.53}, "agreement": "They agree on its sign, and span 0.19 eV (2% of ωB97M-V's).", "of_which_eV": {"zero-point": 0.01, "spin–orbit": 0.0}}, "the_ion's_relaxation_from_the_neutral's_structure_in_ωB97M-V_eV": -1.3, "the_orbital_that_is_emptied_in_ωB97M-V": {"percent_on": {"Cl 3p": 45, "Hf 5d": 19, "Si 3p": 16, "Si 3s": 7, "Hf 6s": 6, "beyond the free atoms' filled and partly filled shells": 6}, "rms_radius_Å": 2.1, "without_that_electron_it_is_a": "doublet"}, "notes": ["Hf(SiCl3)Cl3⁺ has 2 new Hf–Cl contacts at a bonding distance (2.69, 2.71 Å).", "A spectrum is unlikely to show the adiabatic value, since that form is so unlike the neutral, and a barrier may lie between them.", "In the search's def2-SVP, the lowest form with the neutral's bonds is a doublet 0.8 eV higher, which may not be a minimum."]}, "attachment": {"vertical_electron_affinity": {"eV": {"ωB97M-V": 1.58, "PBE0-D3(BJ)": 1.59, "r²SCAN-D4": 1.54, "B2GP-PLYP-D3(BJ)": 1.44}, "agreement": "They agree on its sign, and span 0.15 eV (9% of ωB97M-V's).", "of_which_eV": {"spin–orbit": 0.08}}, "adiabatic_electron_affinity": {"eV": {"ωB97M-V": 2.02, "PBE0-D3(BJ)": 1.97, "r²SCAN-D4": 1.97, "B2GP-PLYP-D3(BJ)": 1.88}, "agreement": "They agree on its sign, and span 0.14 eV (7% of ωB97M-V's).", "of_which_eV": {"zero-point": 0.03, "spin–orbit": 0.0}}, "anion's_vertical_detachment_energy": {"eV": {"ωB97M-V": 2.62, "PBE0-D3(BJ)": 2.6, "r²SCAN-D4": 2.58, "B2GP-PLYP-D3(BJ)": 2.49}, "agreement": "They agree on its sign, and span 0.13 eV (5% of ωB97M-V's).", "of_which_eV": {"spin–orbit": 0.02}}, "the_ion's_relaxation_from_the_neutral's_structure_in_ωB97M-V_eV": -0.49, "the_extra_electron's_orbital_in_the_relaxed_anion_in_ωB97M-V": {"percent_on": {"Hf 5d": 65, "Cl 3p": 12, "Hf 6s": 6, "beyond the free atoms' filled and partly filled shells": 12}, "rms_radius_Å": 1.8, "without_that_electron_it_is_a": "singlet"}}, "breaking": {"a_threshold_is": "The least energy that an electron has to bring, for two parts at rest in their lowest forms. An ion can appear later than that, since no barrier or rate of breaking is calculated, and attachment happens only at the molecule's resonances, which aren't calculated either. A negative threshold means that the step gives out energy. To break a bond into neutrals or an ion pair, an electron usually has to excite the molecule first, which can take several eV more than the energy given. Only the breaks that are listed were calculated, and another, such as one within a ligand or the loss of H2 or HX, may need less.", "breaks": [{"parts": [{"species": "HfCl3", "name": "hafnium trichloride", "spins": {"HfCl3": "doublet", "HfCl3⁺": "singlet", "HfCl3⁻": "singlet"}, "in_ωB97M-V_eV": {"adiabatic ionisation energy": 7.78, "adiabatic electron affinity": 1.34}}, {"species": "SiCl3", "name": "silicon trichloride", "spins": {"SiCl3": "doublet", "SiCl3⁺": "singlet", "SiCl3⁻": "singlet"}, "in_ωB97M-V_eV": {"adiabatic ionisation energy": 7.75, "adiabatic electron affinity": 3.03}}], "thresholds": [{"bond dissociation energy at 0 K": "Hf(SiCl3)Cl3 → HfCl3 + SiCl3", "eV": {"ωB97M-V": 2.8, "PBE0-D3(BJ)": 2.72, "r²SCAN-D4": 2.59, "B2GP-PLYP-D3(BJ)": 2.88}, "agreement": "They agree on its sign, and span 0.29 eV (10% of ωB97M-V's).", "of_which_eV": {"zero-point": -0.04, "spin–orbit": 0.02}}, {"dissociative ionisation": "e⁻ + Hf(SiCl3)Cl3 → HfCl3⁺ + SiCl3 + 2 e⁻", "eV": {"ωB97M-V": 10.58, "PBE0-D3(BJ)": 10.47, "r²SCAN-D4": 10.36, "B2GP-PLYP-D3(BJ)": 10.63}, "agreement": "They agree on its sign, and span 0.27 eV (3% of ωB97M-V's).", "of_which_eV": {"zero-point": -0.02, "spin–orbit": 0.0}, "dissociation_energy_of_Hf(SiCl3)Cl3⁺_into_these_in_ωB97M-V_eV": 1.95}, {"dissociative ionisation": "e⁻ + Hf(SiCl3)Cl3 → HfCl3 + SiCl3⁺ + 2 e⁻", "eV": {"ωB97M-V": 10.56, "PBE0-D3(BJ)": 10.67, "r²SCAN-D4": 10.56, "B2GP-PLYP-D3(BJ)": 10.71}, "agreement": "They agree on its sign, and span 0.15 eV (1% of ωB97M-V's).", "of_which_eV": {"zero-point": -0.01, "spin–orbit": 0.02}, "dissociation_energy_of_Hf(SiCl3)Cl3⁺_into_these_in_ωB97M-V_eV": 1.92}, {"dissociative attachment": "e⁻ + Hf(SiCl3)Cl3 → HfCl3⁻ + SiCl3", "eV": {"ωB97M-V": 1.47, "PBE0-D3(BJ)": 1.52, "r²SCAN-D4": 1.48, "B2GP-PLYP-D3(BJ)": 1.55}, "agreement": "They agree on its sign, and span 0.08 eV (5% of ωB97M-V's).", "of_which_eV": {"zero-point": -0.05, "spin–orbit": 0.0}, "dissociation_energy_of_Hf(SiCl3)Cl3⁻_into_these_in_ωB97M-V_eV": 3.48}, {"dissociative attachment": "e⁻ + Hf(SiCl3)Cl3 → HfCl3 + SiCl3⁻", "eV": {"ωB97M-V": -0.22, "PBE0-D3(BJ)": -0.07, "r²SCAN-D4": -0.1, "B2GP-PLYP-D3(BJ)": 0.03}, "agreement": "They leave its sign open, as one is within 0.05 eV of zero, and span 0.25 eV (114% of ωB97M-V's).", "of_which_eV": {"zero-point": -0.07, "spin–orbit": 0.02}, "dissociation_energy_of_Hf(SiCl3)Cl3⁻_into_these_in_ωB97M-V_eV": 1.79}, {"ion pair": "e⁻ + Hf(SiCl3)Cl3 → HfCl3⁺ + SiCl3⁻ + e⁻", "eV": {"ωB97M-V": 7.56, "PBE0-D3(BJ)": 7.68, "r²SCAN-D4": 7.68, "B2GP-PLYP-D3(BJ)": 7.79}, "agreement": "They agree on its sign, and span 0.23 eV (3% of ωB97M-V's).", "of_which_eV": {"zero-point": -0.05, "spin–orbit": 0.0}}]}, {"parts": [{"species": "Hf(SiCl3)Cl2", "name": "dichloro(trichlorosilyl)hafnium", "spins": {"Hf(SiCl3)Cl2": "doublet", "Hf(SiCl3)Cl2⁺": "singlet", "Hf(SiCl3)Cl2⁻": "triplet"}, "in_ωB97M-V_eV": {"adiabatic ionisation energy, to Hf(SiCl3)Cl2⁺ (rearranged)": 6.04, "adiabatic electron affinity": 2.08}, "notes": ["Hf(SiCl3)Cl2⁺ has 1 stretched or broken Si–Cl bond (3.56 Å) and 1 new Hf–Cl contact at a bonding distance (2.29 Å)."]}, {"species": "Cl", "name": "chlorine atom", "spins": {"Cl": "doublet", "Cl⁺": "triplet", "Cl⁻": "singlet"}, "in_ωB97M-V_eV": {"adiabatic ionisation energy": 12.99, "adiabatic electron affinity": 3.59}}], "thresholds": [{"bond dissociation energy at 0 K": "Hf(SiCl3)Cl3 → Hf(SiCl3)Cl2 + Cl", "eV": {"ωB97M-V": 5.44, "PBE0-D3(BJ)": 5.4, "r²SCAN-D4": 5.47, "B2GP-PLYP-D3(BJ)": 5.49}, "agreement": "They agree on its sign, and span 0.09 eV (2% of ωB97M-V's).", "of_which_eV": {"zero-point": -0.05, "spin–orbit": -0.03}}, {"dissociative ionisation": "e⁻ + Hf(SiCl3)Cl3 → Hf(SiCl3)Cl2⁺ (rearranged) + Cl + 2 e⁻", "eV": {"ωB97M-V": 11.48, "PBE0-D3(BJ)": 11.5, "r²SCAN-D4": 11.54, "B2GP-PLYP-D3(BJ)": 11.41}, "agreement": "They agree on its sign, and span 0.13 eV (1% of ωB97M-V's).", "of_which_eV": {"zero-point": -0.04, "spin–orbit": -0.04}, "dissociation_energy_of_Hf(SiCl3)Cl3⁺_into_these_in_ωB97M-V_eV": 2.84}, {"dissociative ionisation": "e⁻ + Hf(SiCl3)Cl3 → Hf(SiCl3)Cl2 + Cl⁺ + 2 e⁻", "eV": {"ωB97M-V": 18.43, "PBE0-D3(BJ)": 18.37, "r²SCAN-D4": 18.5, "B2GP-PLYP-D3(BJ)": 18.38}, "agreement": "They agree on its sign, and span 0.13 eV (1% of ωB97M-V's).", "of_which_eV": {"zero-point": -0.05, "spin–orbit": -0.01}, "dissociation_energy_of_Hf(SiCl3)Cl3⁺_into_these_in_ωB97M-V_eV": 9.79}, {"dissociative attachment": "e⁻ + Hf(SiCl3)Cl3 → Hf(SiCl3)Cl2⁻ + Cl", "eV": {"ωB97M-V": 3.36, "PBE0-D3(BJ)": 3.26, "r²SCAN-D4": 3.32, "B2GP-PLYP-D3(BJ)": 3.47}, "agreement": "They agree on its sign, and span 0.21 eV (6% of ωB97M-V's).", "of_which_eV": {"zero-point": -0.07, "spin–orbit": -0.02}, "dissociation_energy_of_Hf(SiCl3)Cl3⁻_into_these_in_ωB97M-V_eV": 5.37}, {"dissociative attachment": "e⁻ + Hf(SiCl3)Cl3 → Hf(SiCl3)Cl2 + Cl⁻", "eV": {"ωB97M-V": 1.85, "PBE0-D3(BJ)": 1.88, "r²SCAN-D4": 1.9, "B2GP-PLYP-D3(BJ)": 1.98}, "agreement": "They agree on its sign, and span 0.13 eV (7% of ωB97M-V's).", "of_which_eV": {"zero-point": -0.05, "spin–orbit": 0.01}, "dissociation_energy_of_Hf(SiCl3)Cl3⁻_into_these_in_ωB97M-V_eV": 3.87}, {"ion pair": "e⁻ + Hf(SiCl3)Cl3 → Hf(SiCl3)Cl2⁺ (rearranged) + Cl⁻ + e⁻", "eV": {"ωB97M-V": 7.89, "PBE0-D3(BJ)": 7.98, "r²SCAN-D4": 7.97, "B2GP-PLYP-D3(BJ)": 7.9}, "agreement": "They agree on its sign, and span 0.09 eV (1% of ωB97M-V's).", "of_which_eV": {"zero-point": -0.04, "spin–orbit": 0.0}}]}], "notes": ["In ωB97M-V the lowest dissociative ionisation here is e⁻ + Hf(SiCl3)Cl3 → HfCl3 + SiCl3⁺ + 2 e⁻, at 10.56 eV. Another is lower in PBE0-D3(BJ), r²SCAN-D4 and B2GP-PLYP-D3(BJ).", "In ωB97M-V the lowest dissociative attachment here is e⁻ + Hf(SiCl3)Cl3 → HfCl3 + SiCl3⁻, at -0.22 eV. It's the lowest in the other methods too."]}, "structures": [{"species": "Hf(SiCl3)Cl3", "spin": "singlet", "in_ωB97X-D3(BJ)": {"parts": [{"part": "Hf", "count": 1, "Hirshfeld_charge_e": 0.59}, {"part": "SiCl3", "count": 1, "distances_Å": {"Hf–Si": 2.679}, "Hirshfeld_charge_e": -0.16}, {"part": "Cl", "count": 3, "distances_Å": {"Hf–Cl": 2.309}, "Hirshfeld_charge_e": -0.15}], "angles_degrees": {"Cl–Hf–Cl": [115], "Cl–Hf–Si": [103]}, "zero_point_energy_eV": 0.263, "harmonic_wavenumbers_cm⁻¹": "21 33 36 69 77 79 93 96 137 174 174 314 394 412 413 554 584 584", "atoms_Å": "Hf 0.000 0.000 0.000; Cl -0.447 1.529 3.578; Si -1.551 0.677 2.077; Cl -2.993 2.021 1.526; Cl -2.495 -0.965 2.856; Cl 0.924 2.011 -0.658; Cl 1.492 -1.500 0.923; Cl -1.493 -0.921 -1.499"}}, {"species": "Hf(SiCl3)Cl3⁺", "spin": "doublet", "⟨S²⟩_in_ωB97M-V": 0.75, "starts_relaxed": {"by the learned potential": 20, "by DFT": 9}, "in_ωB97X-D3(BJ)": {"parts": [{"part": "Hf", "count": 1, "Hirshfeld_charge_e": 0.65, "Hirshfeld_spin": 0.01}, {"part": "SiCl3", "count": 1, "distances_Å": {"Hf–Si": 3.541}, "Hirshfeld_charge_e": 0.64, "Hirshfeld_spin": 0.99}, {"part": "Cl", "count": 3, "distances_Å": {"Hf–Cl": 2.286}, "Hirshfeld_charge_e": -0.1, "Hirshfeld_spin": 0.0}], "angles_degrees": {"Cl–Hf–Cl": [105, 109, 110], "Cl–Hf–Si": [93, 119, 120]}, "zero_point_energy_eV": 0.272, "harmonic_wavenumbers_cm⁻¹": "13 24 78 83 102 105 118 123 143 200 230 264 420 421 431 470 511 651", "atoms_Å": "Hf 0.000 0.000 0.000; Cl -1.852 1.866 0.652; Si -2.187 1.076 2.568; Cl -2.106 2.501 3.948; Cl -0.464 -0.136 2.646; Cl 0.503 1.447 -1.696; Cl 1.985 -1.002 0.528; Cl -1.464 -1.583 -0.729"}}, {"species": "Hf(SiCl3)Cl3⁻", "spin": "doublet", "⟨S²⟩_in_ωB97M-V": 0.75, "starts_relaxed": {"by the learned potential": 20, "by DFT": 9}, "in_ωB97X-D3(BJ)": {"parts": [{"part": "Hf", "count": 1, "Hirshfeld_charge_e": 0.36, "Hirshfeld_spin": 0.73}, {"part": "SiCl3", "count": 1, "distances_Å": {"Hf–Si": 2.659}, "Hirshfeld_charge_e": -0.52, "Hirshfeld_spin": 0.16}, {"part": "Cl", "count": 1, "distances_Å": {"Hf–Cl": 2.396}, "Hirshfeld_charge_e": -0.3, "Hirshfeld_spin": 0.04}, {"part": "Cl", "count": 2, "distances_Å": {"Hf–Cl": 2.385}, "Hirshfeld_charge_e": -0.27, "Hirshfeld_spin": 0.03}], "angles_degrees": {"Cl–Hf–Cl": [108, 128], "Cl–Hf–Si": [95, 125]}, "zero_point_energy_eV": 0.235, "harmonic_wavenumbers_cm⁻¹": "18 27 39 67 77 85 89 90 135 171 177 280 334 340 340 489 509 521", "atoms_Å": "Hf 0.000 0.000 0.000; Cl -0.663 1.141 3.755; Si -1.622 0.313 2.083; Cl -3.189 1.655 1.707; Cl -2.658 -1.305 2.951; Cl 1.196 1.774 -1.079; Cl 1.595 -1.339 1.162; Cl -1.720 -0.722 -1.486"}}], "run_times": ["ωB97X-D3(BJ) relaxations of a neutral species, with its vibrations, and its single points in four functionals and with spin–orbit coupling, and its ions at that structure, its Hartree–Fock orbitals and its dipole in small fields, in PySCF, 2 runs (7 to 8 atoms): 1,339 to 2,399 s each on 8 vCPUs (AMD EPYC).", "search over the ions' shapes, conformers and spins, with the learned potential OrbMol-v2, 4 runs (4 to 8 atoms): 15 to 41 s each on 4 vCPUs (AMD EPYC).", "ωB97X-D3(BJ) relaxations of a cation, with its vibrations, and its single points in four functionals and with spin–orbit coupling, in PySCF, 3 runs (7 to 8 atoms): 866 to 3,524 s each on 8 vCPUs (AMD EPYC).", "ωB97X-D3(BJ) relaxations of an anion, with its vibrations, and its single points in four functionals and with spin–orbit coupling, in PySCF, 2 runs (7 to 8 atoms): 2,207 to 2,685 s each on 8 vCPUs (AMD EPYC, Intel Xeon).", "ωB97X-D3(BJ) relaxations of a neutral species, with its vibrations, and its single points in four functionals and with spin–orbit coupling, and its ions at that structure, its Hartree–Fock orbitals and its dipole in small fields, in PySCF, 3 runs (1 to 4 atoms): 20 to 545 s each on 4 vCPUs (AMD EPYC).", "ωB97X-D3(BJ) relaxations of a cation, with its vibrations, and its single points in four functionals and with spin–orbit coupling, in PySCF, 3 runs (1 to 4 atoms): 14 to 374 s each on 4 vCPUs (AMD EPYC).", "ωB97X-D3(BJ) relaxations of an anion, with its vibrations, and its single points in four functionals and with spin–orbit coupling, in PySCF, 3 runs (1 to 4 atoms): 13 to 726 s each on 4 vCPUs (AMD EPYC).", "search over shapes, conformers and spins, with the learned potential OrbMol-v2 (7 atoms): 23 s on 4 vCPUs (AMD EPYC)."]}